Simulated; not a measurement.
{"formula": "Ni5Si", "space_group": "Amm2", "property": "magnetocrystalline anisotropy and orbital moments", "method": {"name": "r²SCAN with spin–orbit coupling, in the projected form, by second variation, summed by tetrahedra", "program": "dft", "known_error": "On 20 ferromagnetic metals in our tests, given their measured structures and orders, it had the measured easy direction for 16 and the anisotropy constant within a factor of two for 10, but another order can reverse its sign. r²SCAN has no unique form for spins that can tilt. On 60 random magnets with small cells, in the DFT code but with smearing, older PAW data and coarser k-meshes, the spin–orbit part in its multicollinear form, which we trust less, differed from the projected form's by a median of 21%, and had the other sign for 6. In the projected form, second variation came within 10% of self-consistent runs for 56 of the 58 of those that had both."}, "notes": ["The anisotropy field is 2K/M, the magnetic hardness is √(K/μ₀M²), and the bound on the energy product is for a coercivity as large as that field.", "The anisotropy is for 0 K, and includes the dipolar energy. We haven't tested the orbital moments against measurements.", "An element's sites are numbered as they come in the structure.", "The remaining notes are on the crystal's structure and ground state.", "r²SCAN can give a metal moments that are too large, or that the real one lacks, and can choose the wrong order."], "caution": "The crystal's structure or ground state is in some doubt; see the notes after the results.", "structure": {"cell": {"a": 3.98, "b": 2.533, "c": 12.497}, "sites": [["Ni", "2a", 0, 0, 0], ["Ni", "2a", 0, 0, 0.3309], ["Ni", "2a", 0, 0, 0.6642], ["Ni", "2b", 0.5, 0, 0.1198], ["Ni", "2b", 0.5, 0, 0.4452], ["Si", "2b", 0.5, 0, 0.7825]], "relaxed_in": "r²SCAN", "starting_structure": "a calculated one from the Alexandria database"}, "values": {"anisotropy_constant_MJ_per_m3": 0.35, "anisotropy_energy_meV_per_magnetic_atom": 0.046, "easy_axis": "b", "hard_axis": "a", "direction_is_clear_of_the_k_point_error": true, "anisotropy_field_T": 2.4, "magnetic_hardness_parameter": 1.78, "bound_on_the_energy_product_kJ_per_m3": 28, "spin_magnetisation_T": 0.37, "orbital_moments_μB": {"spins along b": {"Ni1": 0.067, "Ni2": 0.003, "Ni3": 0.029, "Ni4": 0.028, "Ni5": 0.015}, "spins along c": {"Ni1": 0.054, "Ni2": 0.005, "Ni3": 0.041, "Ni4": 0.03, "Ni5": 0.024}}}, "ground_state": {"method": "r²SCAN", "program": "dft", "energy_above_hull_meV_per_atom": 107, "magnetic_order": "ferromagnetic"}, "notes_on_the_results": {"notes": ["Spin–orbit coupling is added to the collinear state by second variation. In r²SCAN the spin moments within atomic spheres are Ni1 0.77, Ni2 0.11, Ni3 0.55, Ni4 0.48, Ni5 0.31 μB. The magnetic atoms are taken to be those of Ni1, Ni3 and Ni4.", "The easiest direction is b. Spins along c cost 0.046 meV per magnetic atom more, and along a, the hardest, 0.066. The barrier between the first two is K = 0.354 MJ/m³, to within about 0.093 from the k-points and how they are summed.", "In meV per magnetic atom, the energy along c less that along b is made of +0.046 from spin–orbit coupling in second variation with smearing, −0.002 from removing the smearing and +0.002 from the dipolar fields between the atoms (without a sample's shape). Half the change in each element's spin–orbit energy is Ni +0.044, Si +0.000. That splits what two elements cause together equally between them, and would add up to the first part if second order were exact.", "Orbital moments are means over a site's atoms, projected on orthogonalised (Löwdin) atomic orbitals, in second variation, and positive where parallel to the atom's spin.", "The dipolar part is summed over the spin density of the run without spin–orbit coupling. It leaves out each atom's field on itself, taking an atom to be all the points that lie nearest to it.", "In its projected form, r²SCAN sees the spin density only along the direction that is being tested, so a tilt of the spins away from that direction has no exchange field.", "The finest k-mesh has 20,250 points. The directions' energies are summed on it by tetrahedra, which have no smearing but converge more slowly with the k-mesh. The density, the spin and orbital moments and the elements' shares have a Gaussian smearing of 0.1 eV. The PAW data and the cutoff, of 528 eV, are the defaults of the DFT code.", "The remaining notes are on the crystal's structure and ground state.", "Another structure of this formula, one from Alexandria in space group Cmmm, lies 79 meV per atom below the crystal."]}, "run_times": {"this_property": ["r²SCAN single point (6 atoms, 750 k-points, spin-polarised): 82 s on 4 vCPUs (Intel Xeon).", "NumPy and SciPy, dipolar sum over the spin density: 5 s on 4 vCPUs (Intel Xeon).", "r²SCAN single point with force-theorem magnetic anisotropy, continued from the converged state, 2 runs (6 atoms, 750 k-points, spin-polarised): 10 min (6,000-point k-mesh for the non-self-consistent bands) and 20 min (20,250-point k-mesh for the non-self-consistent bands) on 4 vCPUs (Intel Xeon).", "Together these used 2.1 vCPU-hours."]}}